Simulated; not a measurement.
{"formula": "SrInSi", "space_group": "P6_3/mmc", "property": "electric field gradients and quadrupole couplings", "method": {"name": "r²SCAN", "program": "dft", "known_error": "In our tests on 74 crystals, 83 quadrupole couplings of various elements lay typically 10% from the measured ones, and within 25% four times in five, though small ones can be far off."}, "notes": ["The gradients are for atoms at rest. Vzz is the tensor's principal value of largest size. A coupling is the size of eQVzz/h, for the isotope's tabulated quadrupole moment Q (Stone, IAEA, INDC(NDS)-0833, 2021). A site's number counts its element's sites in the structure's order.", "Spin–orbit coupling is left out, which can move the gradients at and beside In. In our tests it moved some heavy elements' by next to nothing, and Bi's in Bi₂Se₃ by over half."], "caution": "Some of these results are doubtful; see the notes after them.", "structure": {"cell": {"a": 4.455, "c": 19.257}, "sites": [["Sr", "2a", 0, 0, 0], ["Sr", "2b", 0, 0, 0.25], ["In", "4f", "1/3", "2/3", 0.1416], ["Si", "4f", "1/3", "2/3", 0.6075]], "relaxed_in": "r²SCAN", "starting_structure": "a calculated one from the Alexandria database"}, "values": {"sites": {"Sr1": {"Vzz_1e21_V_per_m2": 1.85, "asymmetry": 0.0, "isotope": "87Sr", "quadrupole_coupling_size_MHz": 13.6, "highest_NQR_line_MHz": 2.27}, "Sr2": {"Vzz_1e21_V_per_m2": 2.99, "asymmetry": 0.0, "isotope": "87Sr", "quadrupole_coupling_size_MHz": 22.0, "highest_NQR_line_MHz": 3.67}, "In": {"Vzz_1e21_V_per_m2": 4.8, "asymmetry": 0.0, "Vzz_axis": "along c", "isotope": "115In", "quadrupole_coupling_size_MHz": 89.5, "highest_NQR_line_MHz": 14.9}, "Si": {"Vzz_1e21_V_per_m2": -0.87, "asymmetry": 0.0}}}, "ground_state": {"method": "r²SCAN", "program": "dft", "energy_above_hull_meV_per_atom": 76, "magnetic_order": "none"}, "notes_on_the_results": {"notes": ["By Löwdin's projections, In's p orbital along the axis of Vzz holds 0.77 electrons, and the two across it 0.69 each on average. These counts move charge from anions to cations, so they compare only between sites with like neighbours, and to about 0.03 electron. In our tests an imbalance of under 0.2 electron followed the gradient poorly.", "At Sr1, Sr2 and Si, a coarser mesh of k-points may change the gradient by up to a quarter, or by 0.04 × 10²¹ V/m² where it is small."]}, "run_times": {"this_property": ["r²SCAN single point with electric field gradients (12 atoms, 784 k-points): 14 s on 16 vCPUs (Intel Xeon).", "r²SCAN single point with electric field gradients (12 atoms, 363 k-points): 20 s on 4 vCPUs (Intel Xeon).", "r²SCAN single point (12 atoms, 363 k-points): 32 s on 4 vCPUs (Intel Xeon).", "Together these used 7.2 vCPU-minutes."]}}